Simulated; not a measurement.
{"formula": "MgZnO2", "space_group": "Pmc2_1", "property": "a dopant's or impurity's charge states, levels and formation energy", "of": {"defect": "interstitial B"}, "series": ["Guests between the atoms in MgZnO2 (Pmc2_1)", "B between the atoms in different crystals"], "results": {"r²SCAN": {"method": {"name": "r²SCAN supercell at one k-point, searched from several starting structures in PBEsol, corrected for its size, and set against HSE06's band edges, with the energies of the states that are stable or nearly so from a larger supercell of 160 atoms", "program": "VASP 6.6.1 for the supercells and the alignment of the band edges, and our DFT code for the host's permittivities, gap in HSE06 and competing phases, with our own scripts for the search, the relaxations and the size correction", "known_error": "As it's run here, against 10 measured levels of interstitials (all in Si or Ge), this method was 0.08 eV off on average, or 7% of the gap (18% at worst), where guessing mid-gap is 27% off. Any that it didn't find in the gap (2) count as at its edge. That passed our mark. The tests of the method as it's run here weren't blind: the calculation, and our rules for which values count, were refined after results on those cases had been seen, though nothing was fitted to them. Formation energies were checked only for 8 interstitial 3d metals in Si, and were 0.43 eV (16%) from measured ones on average, and mostly too low.", "formation_energies": "They are VASP's, all lowered by 0.23 eV, which is our DFT code's difference from it on single points at a charge of +3, each with its own elements. That is because VASP's PAW files here are lighter. At a charge of +1 the shifted energy still lies about 0.12 eV below our DFT code's."}, "values": {"host_band_gap_in_HSE06_eV": 3.87, "stable_charges": [3, 1, 0], "transition_levels": [{"charges": "+3/+1", "above_valence_band_eV": 2.71, "below_conduction_band_eV": 1.16}, {"charges": "+1/0", "rests_on": "a hydrogen-like model with r²SCAN's band mass", "above_valence_band_eV": 3.78, "below_conduction_band_eV": 0.08, "kind": "shallow donor"}], "formation_energy_with_fermi_level_at_valence_band_top_eV": {"+3": -4.04, "+2": -0.99, "+1": 1.37, "0": 5.15}, "formation_energy_with_fermi_level_in_mid_gap_eV": 1.76, "growth_for_these_energies": {"favours_the_defect": "most", "chemical_potentials_from_elements_at_0_K_eV": {"B": -2.01}, "in_equilibrium_with": ["the phases into which the crystal would decompose, in its place", "elemental Zn", "solid ZnO from the Materials Project", "solid Mg₃(BO₃)₂ from the Materials Project", "solid MgO from the Materials Project"]}, "capture_of_a_carrier": {"charge_before": 1, "captures": "hole", "zero_phonon_line_eV": 2.35, "relaxation_energy_eV": 1.37, "mean_phonon_energy_meV": null, "huang_rhys_factor": null, "classical_barrier_to_nonradiative_capture_eV": null, "emission_peak_if_radiative_eV": 0.99, "emission_width_at_300_K_eV": null}}, "bader_charges": {"method": "Bader's partition of r²SCAN's density in our DFT code, on VASP's structures and spins, in units of e. They are usually much smaller than formal charges.", "by_the_cell's_charge": {"+3": {"guest": 2.4, "nearest_neighbours": [{"element": "O", "count": 3, "mean_charge": -1.61, "in_the_perfect_crystal": -1.5}]}, "+1": {"guest": 1.39, "nearest_neighbours": [{"element": "O", "count": 2, "mean_charge": -1.64, "in_the_perfect_crystal": -1.5}]}}}, "second_code": {"method": "Our DFT code repeated the stable states in r²SCAN as single points on VASP's structures and spins, with its own PAW files and its own energies of the elements. It then searched each for a lower electronic state, with the spin free and the atoms held. The structures, the band edges, any change in a larger supercell and any hydrogen-like estimate are taken from the first calculation, so those aren't checked.", "levels_above_valence_band": {"(+3/+1)": {"VASP_eV": 2.71, "dft_eV": 2.76, "difference_as_percent_of_the_gap": 1.5}}, "formation_energy_from_the_elements_in_mid_gap": {"dft_eV": -0.25}, "search_by_charge": {"+3": "It found no state more than 0.05 eV lower.", "+1": "It found no state more than 0.05 eV lower."}}}, "HSE06": {"method": {"name": "HSE06 supercell at one k-point, with the atoms relaxed from where r²SCAN left them after a search in PBEsol, and corrected for its size, with r²SCAN's changes of energy in a larger supercell of 160 atoms", "program": "Our DFT code, after the semilocal runs in VASP 6.6.1, with our own scripts for the search, the relaxations and the size correction", "known_error": "As it's run here, against 9 measured levels of interstitials (all in Si or Ge), this method was 0.13 eV off on average, or 12% of the gap (28% at worst), where guessing mid-gap is 26% off. Any that it didn't find in the gap (2) count as at its edge. That missed our pass mark, since it lacked over a fifth of the levels. It gave no value for 1 more. The tests of the method as it's run here weren't blind: the calculation, and our rules for which values count, were refined after results on those cases had been seen, though nothing was fitted to them."}, "values": {"host_band_gap_eV": 3.87, "stable_charges": [3, 1, 0], "transition_levels": [{"charges": "+3/+1", "above_valence_band_eV": 2.79, "below_conduction_band_eV": 1.07}, {"charges": "+1/0", "rests_on": "a hydrogen-like model with r²SCAN's band mass", "above_valence_band_eV": 3.78, "below_conduction_band_eV": 0.08, "kind": "shallow donor"}]}}, "DD-RSH-CAM": {"method": {"name": "DD-RSH-CAM supercell at one k-point, with the atoms relaxed from where r²SCAN left them after a search in PBEsol, and corrected for its size, with r²SCAN's changes of energy in a larger supercell of 160 atoms", "program": "Our DFT code, after the semilocal runs in VASP 6.6.1, with our own scripts for the search, the relaxations and the size correction", "known_error": "As it's run here, against 9 measured levels of interstitials (all in Si or Ge), this method was 0.23 eV off on average, or 20% of the gap (54% at worst), and mostly too high, where guessing mid-gap is 26% off. Any that it didn't find in the gap (2) count as at its edge. That missed our pass mark, since it lacked over a fifth of the levels. It gave no value for 1 more. The tests of the method as it's run here weren't blind: the calculation, and our rules for which values count, were refined after results on those cases had been seen, though nothing was fitted to them."}, "values": {"host_band_gap_eV": 5.73, "stable_charges": [3, 1, 0], "further_charges_may_be_stable": true, "transition_levels": [{"charges": "+3/+1", "above_valence_band_eV": 4.08, "below_conduction_band_eV": 1.65}, {"charges": "+1/0", "above_valence_band_eV": 5.56, "below_conduction_band_eV": 0.17}]}}}, "formation_energy_from_the_elements_in_mid_gap": {"about": "The guest comes from its element at 0 K, and any atom that it replaces returns to its own, so no compound limits their chemical potentials. The Fermi level is in the middle of HSE06's gap, and each method has its own lowest charge there. The elements have r²SCAN's structures and magnetic orders in each method, but for weak moments and moves worth under 0.05 eV, and any change that r²SCAN found in a larger supercell is added in each. Unless it's noted otherwise, the r²SCAN and rev-vdW-DF2 values are VASP's, shifted by our DFT code's difference from it on single points in r²SCAN. The HSE06 value comes from the same code and supercells as its levels, with no dispersion forces. The rev-vdW-DF2 value comes from single points in VASP on r²SCAN's structures and spins, at each charge within 0.5 eV of the lowest in r²SCAN. HSE06's and rev-vdW-DF2's formation energies haven't been checked against measurements. The shift of VASP's values is 0.23 eV downwards.", "r²SCAN": {"program": "VASP, shifted towards our DFT code", "charge": 3, "energy_eV": -0.25}, "HSE06": {"program": "our DFT code", "charge": 3, "energy_eV": -0.23, "by_charge_with_fermi_level_at_valence_band_top_eV": {"+3": -6.03, "+1": -0.44}}, "rev-vdW-DF2": {"program": "VASP, shifted towards our DFT code", "charge": 3, "energy_eV": -0.32}, "agreement": {"on_the_sign": "they agree", "spread_eV": 0.09, "spread_as_percent_of_the_mean_size": 34}}, "explaining_quantities": {"about": "These are for the first supercell, and the charges that came out stable, except those whose energy is only an estimate. Each functional relaxes from the last one's structure, and stops once it's predicted to gain under 8 meV more (16 in r²SCAN, after its first step), so distances may be a few hundredths of an Å off its own minimum, or still the last one's. One k-point can split bonds that should be equal, by as much as 6% for a soft centre in a narrow gap, and so a splitting of that size doesn't show a real distortion. A guest's move off its site may be false too. Orbitals are Kohn–Sham ones at the supercell's one k-point, which misses the band edges, and count from that functional's own valence-band top with no correction for the cell's charge, so they aren't transition levels. The nearest atoms needn't all be bonded.", "host_band_edges_on_r²SCAN's_structure_with_the_mean_potentials_aligned": {"r²SCAN": {"valence_band_top_eV": 0.0, "conduction_band_bottom_eV": 2.66}, "HSE06": {"valence_band_top_eV": -0.92, "conduction_band_bottom_eV": 2.95}}, "host_static_permittivity_in_r²SCAN_principal_values": [6.5, 6.9, 7.7], "r²SCAN": {"moments_and_shares": "within VASP's atomic spheres", "by_charge": {"+3": {"nearest_atoms_Å": {"O": [1.39, 1.41, 1.41], "Mg": [2.33]}, "largest_move_of_a_host_atom_Å": 1.78, "the_cell's_moment_μB": 0, "highest_filled_orbital": {"eV": -0.09, "percent_on_the_guest": 0}, "lowest_empty_orbital": {"eV": 3.22, "percent_on_the_guest": 1}}, "+1": {"nearest_atoms_Å": {"O": [1.36, 1.42], "Zn": [1.98], "Mg": [2.38]}, "largest_move_of_a_host_atom_Å": 0.86, "the_cell's_moment_μB": 0, "highest_filled_orbital": {"eV": 1.42, "percent_on_the_guest": 19}, "lowest_empty_orbital": {"eV": 3.54, "percent_on_the_guest": 3}}}}, "HSE06": {"moments_and_shares": "Hirshfeld's and Voronoi's, in our DFT code", "by_charge": {"+3": {"nearest_atoms_Å": {"O": [1.39, 1.4, 1.41], "Mg": [2.33]}, "largest_move_of_a_host_atom_Å": 1.78, "the_cell's_moment_μB": 0, "highest_filled_orbital": {"eV": -0.11, "percent_on_the_guest": 0}, "lowest_empty_orbital": {"eV": 4.46, "percent_on_the_guest": 1}}, "+1": {"nearest_atoms_Å": {"O": [1.36, 1.43], "Zn": [2.0], "Mg": [2.38]}, "largest_move_of_a_host_atom_Å": 0.86, "the_cell's_moment_μB": 0, "highest_filled_orbital": {"eV": 1.86, "percent_on_the_guest": 28}, "lowest_empty_orbital": {"eV": 4.76, "percent_on_the_guest": 2}}}}, "DD-RSH-CAM": {"moments_and_shares": "Hirshfeld's and Voronoi's, in our DFT code", "by_charge": {"+3": {"nearest_atoms_Å": {"O": [1.37, 1.39, 1.4], "Mg": [2.32]}, "largest_move_of_a_host_atom_Å": 1.76, "the_cell's_moment_μB": 0, "highest_filled_orbital": {"eV": -0.15, "percent_on_the_guest": 0}, "lowest_empty_orbital": {"eV": 6.33, "percent_on_the_guest": 1}}, "+1": {"nearest_atoms_Å": {"O": [1.34, 1.41], "Zn": [2.03], "Mg": [2.36]}, "largest_move_of_a_host_atom_Å": 0.82, "the_cell's_moment_μB": 0, "highest_filled_orbital": {"eV": 2.47, "percent_on_the_guest": 33}, "lowest_empty_orbital": {"eV": 6.65, "percent_on_the_guest": 2}}, "0": {"nearest_atoms_Å": {"O": [1.28], "Zn": [2.1, 2.11], "Mg": [2.53]}, "largest_move_of_a_host_atom_Å": 0.96, "the_cell's_moment_μB": 1, "moment_on_the_guest_μB": 0.29, "highest_filled_orbital": {"eV": 3.88, "percent_on_the_guest": 36}, "lowest_empty_orbital": {"eV": 6.73, "percent_on_the_guest": 3}}}}}, "structure": {"host": {"relaxed_in": "r²SCAN", "relaxed_by": "our DFT code", "cell": {"a": 3.265, "b": 5.614, "c": 5.153}, "sites": [["Mg", "2a", 0, 0.1706, 0], ["Zn", "2b", 0.5, 0.333, 0.5002], ["O", "2a", 0, 0.1638, 0.6163], ["O", "2b", 0.5, 0.3324, 0.1146]], "starting_structure": "an ordered model of a disordered alloy, made by putting other elements into a structure from the Materials Project or the Crystallography Open Database and relaxing it with the learned potential PET-OMat"}, "defect_in_r²SCAN": {"supercell_vectors_Å": [[-6.529, 5.614, 5.153], [-6.529, 5.614, -5.153], [-6.529, -5.614, 5.153]], "the_16_nearest_atoms_from_the_guest_by_charge_Å": {"+3": [["O", -0.39, 1.17, 0.63], ["O", 0.81, -0.98, 0.61], ["O", -0.34, -0.32, -1.34], ["Mg", -0.59, -2.2, -0.49], ["Zn", 1.27, 2.43, 0.13], ["O", -2.14, -1.6, 0.64], ["Mg", 2.78, -0.48, 0.19], ["Mg", -0.5, 1.43, -2.39], ["Mg", -0.5, 1.35, 2.68], ["Zn", 1.29, -1.4, -2.51], ["O", 1.12, 2.33, -1.81], ["Zn", -2.18, 2.28, 0.12], ["Zn", 1.05, -1.37, 2.7], ["O", 2.81, 1.4, 0.77], ["O", 2.79, -0.49, -1.77], ["O", -0.56, -0.49, 3.33]], "+1": [["O", -1.16, 0.71, 0.03], ["O", 0.61, -0.34, 1.24], ["Zn", 1.08, -0.63, -1.53], ["Mg", -0.95, 0.54, 2.12], ["Zn", -2.35, -0.53, -1.2], ["Mg", -0.71, 2.32, -1.18], ["O", 2.71, 0.38, -0.76], ["Mg", 2.56, 0.39, 1.2], ["O", 1.05, -2.55, -0.78], ["Zn", 0.94, -2.49, 1.18], ["O", -2.48, -0.62, 2.13], ["O", -0.67, 2.45, 2.17], ["O", -2.28, -2.4, -0.64], ["O", 0.95, 3.17, -0.62], ["Zn", -2.31, -2.4, 1.35], ["Zn", 0.94, 3.21, 1.37]]}}}, "notes": {"on all the methods": ["Charges from +3 to −1 were calculated, in a supercell of 64 atoms whose images lie 10.0 Å apart. There, at one mean-value k-point, away from Γ, VASP relaxed 135 defect structures with PBEsol, and then, with r²SCAN, the best at each charge that the defect held. A relaxation stops, often at its first step in the second functional, once it is predicted to gain under 4 meV more in the first or 8 meV in the second (16 after its first step), and that gain is counted. One that runs out of steps may have up to 50 meV left. The size correction (after Kumagai and Oba) uses a static permittivity of 6.5 to 7.7 by axis. Of the structures in PBEsol, 84 began from random places, at charges of +3, +2, +1 and 0, and twelve of these came to no usable end. An earlier best structure at each such charge was also relaxed further in PBEsol, towards a tolerance of 0.2 meV. Where PBEsol left other forms near the best there, the lowest few were relaxed in r²SCAN too. Last, eight in PBEsol began from the best structure of a nearby charge. That stage, with its finds carried to nearby charges, lowered the first supercell's own state by 0.25 eV at +2. Since the first supercell's size can decide between close structures, two more of them, at a charge of +3, were relaxed in r²SCAN in a larger one too. No clearly lower state came of that.", "Only its likeliest places and some random ones were calculated, so a lower one may have been missed.", "A guest that takes a host atom's site, and leaves that atom between the others, can count as this defect too, but the search often misses such forms. The values aren't compared with those of the two as separate defects, which may cost less.", "Only the nearest neighbours are listed, so longer bonds may be left out.", "Every value leaves out spin–orbit coupling, which in r²SCAN hardly changes the host's gap.", "The host was relaxed with its symmetry kept. On a coarser k-mesh that both codes took, VASP's gap with the supercell's PAW files differs from our DFT code's in HSE06 by −0.040 eV (−1.0%), and in DD-RSH-CAM by −0.059 eV (−1.0%). The conduction-band bottom is set by our DFT code's gap, so depths below it from VASP's cells would change by as much against VASP's own.", "DD-RSH-CAM's share of exact exchange comes from the electronic permittivity in r²SCAN, and wasn't made self-consistent. Fitted to the screening in the random-phase approximation on r²SCAN's bands, its inverse range is 1.39 Å⁻¹.", "The search can still miss a lower structure. In 91 settled defects of a random sample, twelve further random starting structures at each charge that they held lowered the least energy at some Fermi level by over 0.1 eV in 11, in r²SCAN's first supercell. The median of those falls was 0.4 eV (17% of the gap), and the largest 1.9 eV. Counting unstable charges too, 27 of 424 states fell by over 0.1 eV. This record's search had one more round than was tested there, and how often that still misses a structure wasn't measured.", "At a charge of +2, the search's last stage replaced its earlier state, for a gain of under 0.5 eV. That earlier state could still be the lower in a larger supercell or a hybrid.", "To scale any error here, 0.1 eV is 2.6% of this crystal's gap in HSE06. The tests and other runs of ours that the methods' notes cite mostly used earlier builds of the programs."], "on r²SCAN": ["Aligned by the mean electrostatic potential, HSE06's valence-band top lies 0.92 eV below r²SCAN's, and its conduction-band bottom 0.29 eV above r²SCAN's, whose gap is 2.66 eV with the supercell's settings. Unless it is said below, a deep level stays put while those edges move, so its depth changes by that edge's shift.", "With r²SCAN, VASP also relaxed the states that are stable or nearly so in a larger supercell, of 160 atoms whose images lie 13.1 Å apart, and corrected them likewise. That changed their energies by +0.01 eV at +3, −0.16 eV at +2, −0.11 eV at +1 and −0.06 eV at 0. The results include those changes, while the structures and the relaxation that follows a capture are the first cell's. Any other charge takes the change of the nearest one that was repeated. Counting from the valence-band top, the first cell alone gave (+3/+1) at 2.77 eV; (+1/0) at 3.78 eV.", "The level (+3/+1) takes more than one electron at once (negative U), and there the charge +2 lies 0.35 eV higher. The level (+1/0) is shallow: no deeper state of its electron was found by a search that began in PBEsol, and a hydrogen-like model with a calculated band mass of 0.3 free-electron masses binds it by roughly 0.084 eV.", "At a charge of +3, it has 3 O at 1.39 to 1.41 Å, and one Mg atom has moved 1.8 Å away from it. At a charge of +1, it has 2 O at 1.36 to 1.42 Å, and 2 O atoms have moved 0.8 to 0.9 Å off their sites.", "These energies put the crystal 51 meV per atom above its competing phases of other formulas, so it is taken as level with them, which narrows the chemical potentials' range or fixes them. From its element at 0 K, whatever else that would form, it costs 2.01 eV less.", "At a charge of +1 the defect can capture a hole from the valence-band top, which frees 2.35 eV. The atoms then rearrange, by 17.4 amu^½ Å in mass-weighted distance, and give 1.37 eV to phonons, so the emission peaks at 0.99 eV. Of that relaxation, 0.24 eV is the correction for the cell's size, mostly for the ions' polarisation beyond it. The motion and its forces are only those within the cell. An atom moves by 1.5 Å or more, even to the nearest copy of the final structure. Any error in HSE06's gap passes into these energies. So this capture's relaxation probably includes a step from one well to another, which one pair of parabolas doesn't describe, and no phonon energy, Huang–Rhys factor, barrier or width is given. This capture is at the level (+2/+1), 2.35 eV above the valence-band top and 1.51 eV below the conduction-band bottom. That isn't among the levels above, since the state at a charge of +2 misses being stable by 0.35 eV where it comes nearest. In that state, with one unpaired electron and 73% of the atoms' spin on two Zn and three O, it has 3 O at 1.38 to 1.41 Å, and one Zn atom has moved 1.3 Å away from it. In our tests of an earlier version of this method in GaN, emission peaks were 0.15 to 0.9 eV too low, or 4 to 26% of its gap.", "With the Fermi level at the valence-band top, the formation energy is 9.91 eV at a charge of −1. By these runs that charge is never stable, and in a larger cell the defect may not keep it.", "O₂ is taken as no richer than at 1000 K and 1 bar, and all else is at 0 K. With the Fermi level less than 1.35 eV above the valence-band top its energy is below zero, so it would form until it had pushed the Fermi level back. No growth is in equilibrium with so unstable a crystal. ", "The size correction reaches 2.6 eV in the first supercell, so the energy at a charge of +3 is less sure. HSE06 often makes so wide a gap too narrow, by a few tenths of an eV or, in the widest, by over 2 eV, so levels may lie further from one edge or both than is given, and one just inside the true gap may be missed. The edges' error also passes into the formation energies of charged states, and of those with a shallow or localised carrier.", "The chemical potentials rest on energies at 0 K in r²SCAN, by our DFT code, of the elements, the host and any competing phases, each relaxed within its symmetry and searched for lower magnetic states in small cells. Those phases were picked from lists of known and predicted crystals by earlier calculations and learned potentials' estimates, so one may have been missed. Unmeasured cells that seem to be only the host with a little of the guest weren't counted."], "on HSE06": ["Our DFT code then relaxed the perfect cell and six of the defect's structures in HSE06, on the same lattice. The perfect cell's atoms moved by up to 0.01 Å, which gained 0.01 eV, and the defect's structures were given the same moves beforehand. The valence-band top and the gap of 3.87 eV are HSE06's by our DFT code for the crystal's own cell, whose atoms were relaxed likewise, but on a k-mesh and with its symmetry kept. That hardly changed the gap.", "At each structure's end our DFT code searched for a lower electronic state, with the net spin free. The atoms were held in that search, so it can miss a state that is lower only once they have moved. For the states that count it found none more than 0.03 eV lower.", "With r²SCAN, VASP also relaxed the states that are stable or nearly so in a larger supercell, of 160 atoms whose images lie 13.1 Å apart, and corrected them likewise. That changed their energies by +0.01 eV at +3, −0.16 eV at +2, −0.11 eV at +1 and −0.06 eV at 0. HSE06 wasn't run in that cell, and its energies at those charges are given the same changes. Any other charge takes the change of the nearest one that was repeated.", "As the Fermi level rises through the gap, the defect's charge goes from +3 to +1, then 0. (+3/+1) lies 2.79 eV above the valence-band top and 1.07 eV below the conduction-band bottom. It takes more than one electron at once (negative U), and there the charge +2 lies 0.28 eV higher. (+1/0) is shallow: no deeper state of its electron was found, and a hydrogen-like model with a calculated band mass of 0.3 free-electron masses binds it by roughly 0.084 eV. No negative state was found to be stable in the gap.", "Counting from the valence-band top, the study from r²SCAN's energies, in the same gap, has (+3/+1) at 2.71 eV; (+1/0) shallow, about 0.084 eV from the conduction-band bottom by a hydrogen-like model.", "At a charge of +3, it has 3 O at 1.39 to 1.41 Å, and one Mg atom has moved 1.8 Å away from it. At a charge of +1, it has 2 O at 1.36 to 1.43 Å, and 2 O atoms have moved 0.8 to 0.9 Å off their sites.", "The defect's own relaxation in HSE06 gained 0.02 eV at +3, 0.03 eV at +2, 0.02 eV at +1, 0.02 eV at 0 and 0.03 eV at −1.", "The following capture's numbers are only for information, and aren't settled, since one of its two states isn't counted as stable. At a charge of +1 the defect can capture a hole from the valence-band top, which frees 2.52 eV. The atoms then rearrange, by 17.2 amu^½ Å in mass-weighted distance, and give 1.70 eV to phonons, so the emission peaks at 0.82 eV. Of that relaxation, 0.30 eV is the correction for the cell's size, mostly for the ions' polarisation beyond it. The motion and its forces are only those within the cell. An atom moves by 1.5 Å or more, even to the nearest copy of the final structure. Any error in HSE06's gap passes into these energies. So this capture's relaxation probably includes a step from one well to another, which one pair of parabolas doesn't describe, and no phonon energy, Huang–Rhys factor, barrier or width is given. This capture is at the level (+2/+1), 2.52 eV above the valence-band top and 1.35 eV below the conduction-band bottom. That isn't among the levels above, since the state at a charge of +2 misses being stable by 0.28 eV where it comes nearest. In that state, with one unpaired electron and 51% of the atoms' spin on two Zn and one O, it has 3 O at 1.37 to 1.40 Å, and one Zn atom has moved 1.3 Å away from it.", "A shallow level's depth isn't the hybrid's own, since the model takes the mass and permittivity that the study in r²SCAN used. HSE06 often makes so wide a gap too narrow, by a few tenths of an eV or, in the widest, by over 2 eV, so levels may lie further from one edge or both than is given, and one just inside the true gap may be missed."], "on DD-RSH-CAM": ["Our DFT code then relaxed the perfect cell and six of the defect's structures in DD-RSH-CAM, on the same lattice. The perfect cell's atoms moved by up to 0.01 Å, which gained 0.01 eV, and the defect's structures were given the same moves beforehand. The valence-band top and the gap of 5.73 eV are DD-RSH-CAM's by our DFT code for the crystal's own cell, whose atoms were relaxed likewise, but on a k-mesh and with its symmetry kept. That widened the gap by 0.01 eV. DD-RSH-CAM's share of exact exchange falls from 100% at short range to 30% at long range, which is the inverse of the crystal's electronic permittivity, and is half way between at 0.3 Å.", "At each structure's end our DFT code searched for a lower electronic state, with the net spin free. The atoms were held in that search, so it can miss a state that is lower only once they have moved. For the states that count it found none more than 0.03 eV lower.", "With r²SCAN, VASP also relaxed the states that are stable or nearly so in a larger supercell, of 160 atoms whose images lie 13.1 Å apart, and corrected them likewise. That changed their energies by +0.01 eV at +3, −0.16 eV at +2, −0.11 eV at +1 and −0.06 eV at 0. DD-RSH-CAM wasn't run in that cell, and its energies at those charges are given the same changes. Any other charge takes the change of the nearest one that was repeated.", "As the Fermi level rises through the gap, the defect's charge goes from +3 to +1, then 0. (+3/+1) lies 4.08 eV above the valence-band top and 1.65 eV below the conduction-band bottom. It takes more than one electron at once, but there the charge +2 lies 0.01 eV higher, so near that a negative U isn't shown. (+1/0) lies 5.56 eV above the valence-band top and 0.17 eV below the conduction-band bottom. No negative state was found to be stable in the gap.", "Counting from the valence-band top, the study from r²SCAN's energies, in HSE06's gap of 3.9 eV, has (+3/+1) at 2.71 eV; (+1/0) shallow, about 0.084 eV from the conduction-band bottom by a hydrogen-like model. That puts (+3/+1) 1.16 eV below HSE06's conduction-band bottom.", "At a charge of +3, it has 3 O at 1.37 to 1.40 Å, and one Mg atom has moved 1.8 Å away from it. At a charge of +1, it has 2 O at 1.34 to 1.41 Å, and 2 O atoms have moved 0.8 Å off their sites. At a charge of 0, with one unpaired electron and 80% of the atoms' spin on one B, one O and two Zn, it has 1 O at 1.28 Å, and one O atom has moved 1.0 Å away from it.", "The defect's own relaxation in DD-RSH-CAM gained 0.07 eV at +3, 0.13 eV at +2, 0.08 eV at +1, 0.07 eV at 0 and 0.06 eV at −1.", "The following capture's numbers are only for information, and aren't settled, since one of its two states isn't counted as stable. At a charge of +1 the defect can capture a hole from the valence-band top, which frees 4.07 eV. The atoms then rearrange, by 16.9 amu^½ Å in mass-weighted distance, and give 2.01 eV to phonons, so the emission peaks at 2.06 eV. Of that relaxation, 0.32 eV is the correction for the cell's size, mostly for the ions' polarisation beyond it. The motion and its forces are only those within the cell. An atom moves by 1.5 Å or more, even to the nearest copy of the final structure. Any error in DD-RSH-CAM's gap passes into these energies. So this capture's relaxation probably includes a step from one well to another, which one pair of parabolas doesn't describe, and no phonon energy, Huang–Rhys factor, barrier or width is given. This capture is at the level (+2/+1), 4.07 eV above the valence-band top and 1.67 eV below the conduction-band bottom. That isn't among the levels above, since the state at a charge of +2 misses being stable by 0.01 eV where it comes nearest. In that state, with one unpaired electron and 53% of the atoms' spin on two Zn and one O, it has 3 O at 1.36 to 1.39 Å, and one Zn atom has moved 1.3 Å away from it.", "In our tests on oxides of Zn, Cd or main-group metals, DD-RSH-CAM's gap was usually wider than the measured one, in nine of them by 0.7 eV on average. So this gap may be too wide, and levels may lie nearer one edge or both than is given."]}, "run_times": ["HSE06 single point, with a search for lower states, in our DFT code, 2 runs (64 to 65 atoms): 159 to 231 s each on 8 vCPUs (AMD EPYC).", "HSE06 relaxation, with a search for lower states, in our DFT code, 8 runs (64 to 65 atoms): 133 to 1,622 s each on 8 vCPUs (AMD EPYC, Intel Xeon).", "HSE06 band edges of the host in our DFT code (8 atoms): 12 s on 16 vCPUs (AMD EPYC).", "HSE06 relaxation of the host's own cell in our DFT code (8 atoms): 16 s on 8 vCPUs (AMD EPYC).", "HSE06 band edges of the host in our DFT code (8 atoms): 24 s on 8 vCPUs (AMD EPYC).", "DD-RSH-CAM single point, with a search for lower states, in our DFT code, 2 runs (64 to 65 atoms): 240 to 333 s each on 8 vCPUs (AMD EPYC).", "DD-RSH-CAM relaxation, with a search for lower states, in our DFT code, 8 runs (64 to 65 atoms): 191 to 1,242 s each on 8 vCPUs (AMD EPYC).", "DD-RSH-CAM band edges of the host in our DFT code (8 atoms): 14 s on 16 vCPUs (AMD EPYC).", "DD-RSH-CAM relaxation of the host's own cell in our DFT code (8 atoms): 81 s on 8 vCPUs (Intel Xeon).", "DD-RSH-CAM band edges of the host in our DFT code (8 atoms): 54 s on 8 vCPUs (Intel Xeon).", "HSE06 single point of a reference in our DFT code (12 atoms): 20 s on 8 vCPUs (AMD EPYC).", "r²SCAN single point, with a search for lower states, in our DFT code, 3 runs (64 to 65 atoms): 29 to 88 s each on 8 vCPUs (AMD EPYC, Intel Xeon).", "r²SCAN single point of a reference in our DFT code (12 atoms): 4 s on 8 vCPUs (AMD EPYC)."]}